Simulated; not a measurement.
{"formula": "InGaGeF6", "space_group": "P3m1", "property": "one free layer's structure and bands, and the energy to peel it off the crystal", "method": {"name": "r²SCAN+rVV10", "program": "dft", "known_error": "In our tests its exfoliation energies lay within the wide scatter of measurements for three crystals and 35% under the one measurement for a fourth, the gaps of 11 monolayers were on average a fifth narrower than tunnelling spectra give on a substrate (which itself narrows them), and the ionisation energies of three dichalcogenides were within 0.15 eV of the usual values on a substrate, so that with the narrow gaps their affinities came out 0.4 to 0.6 eV too large, while wide-gap BN's ionisation energy was 1.5 eV too small."}, "notes": ["A layer's two faces differ, and the crystal's layers all point one way, so the free layer's energy includes that of the field across it, which the crystal lacks.", "The layer is polar, so its ionisation energies and affinities are for its lower face and then its upper one, by the heights in its structure.", "The layer's values leave out spin–orbit coupling.", "The layer was relaxed with about 14 Å of vacuum between its images, keeping its symmetry, and wasn't tested for distortions or unstable vibrations. Its cell is converged to about 0.3% by its stress, with any steps made between relaxations in fixed cells.", "The space group and the ground state are the bulk crystal's, as are the sizes of the errors in the later notes, though their warnings about the method hold for the layer too.", "The remaining notes are on the crystal's structure and ground state.", "The gap of a halide in r²SCAN+rVV10 is typically 25 to 35% too narrow, by our tests."], "caution": "Some of these results are doubtful; see the notes after them.", "structure": {"free_layer": {"layer_group_in_its_standard_setting": "p3m1", "cell": {"a": 5.532, "b": 5.532, "gamma": 120.0}, "columns": ["element", "x", "y", "height_Å"], "atoms": [["In", 0.0, 0.0, -1.85], ["Ga", 0.6667, 0.3333, 0.78], ["Ge", 0.3333, 0.6667, 0.742], ["F", 0.343, 0.1715, -0.254], ["F", 0.8285, 0.1715, -0.254], ["F", 0.8285, 0.657, -0.254], ["F", 0.0036, 0.5018, 1.85], ["F", 0.4982, 0.5018, 1.85], ["F", 0.4982, 0.9964, 1.85]], "relaxed_in": "r²SCAN+rVV10"}, "bulk_crystal": {"cell": {"a": 5.562, "c": 5.482}, "sites": [["In", "1a", 0, 0, 0], ["Ga", "1b", "1/3", "2/3", 0.4904], ["Ge", "1c", "2/3", "1/3", 0.4822], ["F", "3d", 0.1705, 0.8295, 0.3146], ["F", "3d", 0.5025, 0.4975, 0.6935]], "relaxed_in": "r²SCAN+rVV10", "starting_structure": "a calculated one from the Alexandria database"}}, "values": {"exfoliation_energy_meV_per_Å2": 12.7, "exfoliation_energy_meV_per_atom": 38, "exfoliation_energy_without_relaxing_the_layer_meV_per_Å2": 18.4, "layer_band_gap_eV": 4.2, "layer_gap_is_direct": null, "layer_least_direct_gap_eV": 4.25, "layer_least_direct_gap_at": "M", "layer_ionisation_energy_eV": [6.27, 7.47], "layer_electron_affinity_eV": [2.07, 3.28], "layer_step_in_vacuum_level_eV": 1.2, "layer_magnetic_order": "none", "layer_thickness_between_outermost_nuclei_Å": 3.7, "layer_strain_when_freed_percent": -0.5, "layer_spacing_in_the_crystal_Å": 5.48, "shortest_contact_between_layers_Å": 3.25}, "ground_state": {"method": "r²SCAN+rVV10", "program": "dft", "energy_above_hull_meV_per_atom": 180, "magnetic_order": "none"}, "notes_on_the_results": {"notes": ["The layer's gap comes out indirect, with its valence top at K and its conduction bottom at M, but by under 0.1 eV, too little for the method to settle.", "The layer's gap in HSE06 isn't given, since that is set up only for a layer with a gap of its own whose two faces' vacuum levels differ by under 0.5 eV.", "The shortest contact between the crystal's layers is In–F, which may be partly a chemical bond, unlike those in the van der Waals crystals of our tests.", "The remaining notes are on the crystal's structure and ground state.", "The crystal's relaxation began in space group P3 with 9 atoms in the primitive cell, and ended within 0.03 Å of the higher symmetry of space group P3m1."]}, "run_times": {"this_property": ["r²SCAN+rVV10 single point, 10 runs (9 atoms): from 5 s to 14 s (both of those: 80 k-points) on 4 vCPUs (AMD EPYC), summing to 92 s.", "r²SCAN+rVV10 relaxation in a fixed cell, 3 runs (9 atoms, 16 k-points, cell with vacuum): from 8 s to 13 s (both of those: 5 steps) on 4 vCPUs (AMD EPYC), summing to 34 s.", "r²SCAN+rVV10 single point with band energies, 2 runs (9 atoms, 16 k-points, cell with vacuum): 14 s (bands at 22 k-points) and 15 s (bands at 33 k-points) on 4 vCPUs (AMD EPYC).", "Together these used 10 vCPU-minutes."]}}